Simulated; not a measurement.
{"material": "amorphous SiO₂/largely crystalline HfO₂ with an oxide layer of 75% B and 25% Ga", "family": "dipole layers between amorphous silica and largely crystalline hafnia", "design": {"dopant": "B", "codopant": "Ga", "share": 25}, "added_cations_1e14_per_cm2": {"B": 5.44, "Ga": 1.81}, "method": "Learned potentials made this structure. NEP89 quenched the two films, and PET-MAD relaxed them, and then, with every mass set to 25 u, melted the middle of the stack at 5000 K, held it at 3200 K for 4.5 ps, cooled it to 1400 K in 9 ps and then to 100 K, and relaxed it. r²SCAN at 500 eV (PAW, Γ point, dipole correction) then relaxed it for up to 12 steps, towards 0.12 eV/Å. Atoms tagged 0 stayed where the potentials put them, and those tagged 2 moved as one body. The undoped stacks' and crystalline oxides' values were calculated beforehand in the DFT code, with the same PAW files. A threshold shift is the vacuum step of a blank, which is the same stack with a layer of HfO₂, less this stack's.", "check_against_measurements": "This method missed its check: for six elements, differences between mean shifts were 0.32 V off, where 0.25 was allowed and predicting no change gives 0.44. That supports a large change's direction, and not its size. The other quantities are unchecked. No measured shift was compared for B. No measured shift was compared for Ga.", "limits": "There is no silicon channel, gate metal or fixed charge, and the layer was put at the interface by hand. The potentials have no explicit long-range electrostatics. PET-MAD's energies favour large dipoles more than r²SCAN's do, so it probably exaggerates differences between layers. The slab's free faces can set its gap. The melt's height is fixed by an assumed volume for each oxide, which the added thickness mostly repeats.", "note": "This is one small glass. Its step scatters from glass to glass by 0.6 to 1.2 V, depending on the layer, so only the mean of many is a prediction. A state's shares are as the DFT code divides it among the atoms, and another division would give other shares.", "zero_of_the_shifts": "The blank only adds HfO₂ to HfO₂, which should shift nothing, yet its vacuum step lies 0.26 ± 0.05 V from that of the stack with no layer, for an unknown cause. So the zero of these shifts is unsure by about that much, and those from the blank were mostly more negative than the measured ones.", "threshold_shift_of_all_cells_V": {"mean": 0.026, "standard_error": 0.08, "cells": 128, "mean_from_the_stack_with_no_layer": 0.29}, "r2SCAN": {"vacuum_step_hafnia_less_silica_eV": -2.237, "slab_gap_eV": 3.637, "highest_filled_state_shares": {"O": 0.96, "Si": 0.03, "Hf": 0.0, "B": 0.0, "Ga": 0.01}, "lowest_empty_state_shares": {"O": 0.4, "Si": 0.0, "Hf": 0.6, "B": 0.0, "Ga": 0.0}, "threshold_shift_V": 1.221, "largest_force_left_eV_per_angstrom": 1.318, "dopants": {"B": {"effective_coordination_number": 2.94, "oxygen_bond_angstrom": 1.371, "share_of_its_oxygens_on_Si": 0.36, "share_of_its_oxygens_on_Hf": 0.21}, "Ga": {"effective_coordination_number": 3.48, "oxygen_bond_angstrom": 1.799, "share_of_its_oxygens_on_Si": 0.57, "share_of_its_oxygens_on_Hf": 0.0}}, "Si_O_Si_bridges": 42, "oxygens_on_one_Si": 12, "O_O_bonds": 0}, "structure_from_the_learned_potentials": {"cell_angstrom": [10.5, 10.5, 29.0], "elements": "O Si O O O Si Si Si Si O O Si O O O O Si O O O O O O Si O Si O O O O O Si O O O O Si O O Si O O Si O Si Si O O O Si Si Si Si O Si Si O Si O O O Si Si O O O O O O O O O O Hf O O O Hf Hf Hf O O O Hf O O O O Hf Hf Hf Hf O Hf Hf O O O O O Hf Hf O O O Hf Hf Hf O O O O O O O Hf O O O O O O O Hf O O Hf Hf Hf O O Hf O O O O Hf O O O O O O Hf O B O O O B O O O B O B B O B Ga O O O Ga", "tags": "10011101111111000001100011010111011110101011100001010001110100000111000122221112212121111111212211222121222122221112111221121212211122112211221211111111111111111111", "positions_angstrom": [[5.728, 9.141, 12.5], [4.524, 10.298, 6.016], [1.972, 4.996, 6.562], [2.964, 10.258, 9.93], [2.73, 5.482, 11.134], [4.181, 2.492, 11.931], [3.104, 3.962, 7.132], [9.885, 4.976, 16.646], [5.739, 10.295, 11.386], [0.898, 8.64, 10.481], [9.939, 6.398, 17.456], [2.239, 9.355, 11.088], [4.673, 0.979, 11.631], [7.429, 2.577, 10.117], [4.598, 0.019, 7.654], [3.506, 0.895, 5.353], [0.924, 6.164, 7.027], [7.426, 4.479, 6.409], [9.435, 8.549, 8.726], [8.543, 4.124, 16.868], [7.589, 7.292, 12.41], [1.912, 10.171, 6.957], [0.801, 6.593, 8.596], [9.848, 1.529, 6.36], [3.742, 6.891, 18.056], [8.466, 6.15, 11.693], [3.828, 8.836, 5.792], [7.986, 9.345, 13.962], [4.62, 3.964, 6.465], [3.405, 1.24, 14.489], [4.778, 6.187, 10.181], [10.464, 7.614, 9.614], [3.237, 8.404, 8.31], [4.934, 2.991, 13.303], [5.454, 9.6, 9.918], [0.432, 7.951, 14.42], [2.189, 1.153, 13.319], [7.57, 10.186, 7.609], [9.298, 5.299, 12.878], [2.565, 8.672, 6.836], [8.956, 6.719, 14.768], [9.697, 3.078, 6.767], [8.242, 1.411, 10.881], [3.27, 8.16, 11.43], [3.862, 6.668, 11.5], [2.15, 1.126, 6.236], [9.974, 0.565, 7.673], [9.91, 5.659, 6.643], [6.497, 2.114, 6.996], [3.828, 4.846, 10.068], [7.138, 0.727, 6.426], [6.8, 8.32, 13.402], [8.919, 4.444, 7.115], [8.658, 4.427, 8.733], [4.135, 9.626, 8.939], [7.37, 4.12, 9.651], [7.155, 0.522, 11.663], [4.784, 2.133, 14.668], [6.092, 4.233, 8.611], [2.011, 10.269, 12.442], [2.488, 2.455, 7.132], [8.942, 10.105, 8.491], [6.124, 3.7, 7.068], [1.508, 7.546, 6.353], [8.492, 1.073, 5.581], [7.49, 5.104, 10.924], [8.886, 0.314, 9.908], [9.562, 6.753, 10.661], [3.309, 4.565, 8.597], [6.03, 0.002, 5.48], [0.724, 1.404, 5.503], [4.447, 3.476, 10.703], [3.575, 2.684, 21.829], [5.325, 3.801, 22.111], [0.078, 5.211, 21.629], [5.318, 5.172, 23.58], [1.75, 7.901, 16.331], [7.073, 0.269, 19.537], [6.988, 5.465, 19.372], [7.078, 1.218, 23.22], [7.076, 10.461, 21.638], [7.048, 1.893, 18.045], [1.824, 10.421, 23.592], [5.136, 2.755, 18.273], [7.072, 7.935, 21.821], [3.725, 9.381, 18.017], [1.919, 9.328, 19.979], [0.124, 1.581, 17.949], [2.068, 8.163, 18.192], [3.571, 0.201, 19.547], [0.014, 5.46, 19.501], [1.838, 2.728, 18.431], [3.563, 5.212, 21.629], [8.896, 2.64, 18.214], [8.828, 3.799, 22.113], [8.822, 5.174, 23.581], [1.803, 1.321, 19.859], [5.368, 4.036, 19.93], [8.83, 10.422, 23.59], [5.325, 10.422, 23.593], [5.322, 9.052, 22.12], [3.575, 5.488, 19.5], [3.572, 10.46, 21.637], [8.156, 0.372, 15.76], [0.077, 2.684, 21.831], [3.568, 6.463, 23.214], [1.826, 3.802, 22.117], [0.09, 0.104, 19.53], [0.077, 10.462, 21.632], [0.071, 7.936, 21.824], [5.329, 2.364, 23.64], [1.818, 7.615, 23.644], [8.805, 4.021, 19.729], [8.822, 6.597, 19.725], [5.35, 9.309, 20.013], [3.576, 1.215, 23.22], [7.045, 6.917, 17.941], [5.393, 6.595, 19.865], [0.406, 4.183, 17.724], [1.828, 2.364, 23.647], [5.323, 7.612, 23.642], [1.68, 6.565, 19.457], [0.114, 9.064, 18.212], [7.07, 6.465, 23.209], [3.41, 4.055, 18.143], [7.068, 5.21, 21.625], [5.39, 8.077, 18.412], [8.823, 9.052, 22.117], [0.077, 1.213, 23.221], [4.91, 3.131, 16.012], [5.967, 4.546, 17.533], [8.747, 8.104, 18.247], [7.079, 2.685, 21.826], [8.818, 7.614, 23.641], [8.782, 9.284, 19.968], [1.669, 4.049, 20.002], [1.821, 9.052, 22.117], [3.571, 7.935, 21.83], [6.075, 1.168, 14.933], [5.29, 1.321, 19.755], [1.822, 5.172, 23.591], [8.826, 2.365, 23.647], [7.073, 9.408, 18.041], [0.071, 6.466, 23.214], [9.135, 8.722, 15.947], [9.537, 5.61, 14.165], [2.594, 2.338, 12.273], [6.024, 7.825, 14.716], [0.798, 1.484, 14.098], [7.432, 1.304, 14.992], [10.3, 4.854, 15.055], [8.148, 2.268, 14.367], [4.747, 5.518, 15.658], [8.365, 9.649, 15.232], [9.413, 2.028, 11.782], [1.721, 7.804, 14.99], [9.741, 7.797, 15.041], [2.79, 7.539, 14.25], [5.246, 4.534, 16.334], [9.701, 1.964, 13.518], [3.463, 1.576, 17.957], [4.729, 6.309, 12.773], [8.858, 1.258, 19.76], [4.48, 6.857, 14.464]]}, "structure_after_r2SCAN": {"cell_angstrom": [10.5, 10.5, 29.0], "elements": "O Si O O O Si Si Si Si O O Si O O O O Si O O O O O O Si O Si O O O O O Si O O O O Si O O Si O O Si O Si Si O O O Si Si Si Si O Si Si O Si O O O Si Si O O O O O O O O O O Hf O O O Hf Hf Hf O O O Hf O O O O Hf Hf Hf Hf O Hf Hf O O O O O Hf Hf O O O Hf Hf Hf O O O O O O O Hf O O O O O O O Hf O O Hf Hf Hf O O Hf O O O O Hf O O O O O O Hf O B O O O B O O O B O B B O B Ga O O O Ga", "tags": "10011101111111000001100011010111011110101011100001010001110100000111000122221112212121111111212211222121222122221112111221121212211122112211221211111111111111111111", "positions_angstrom": [[5.66, 9.05, 12.496], [4.524, 10.298, 6.016], [1.972, 4.996, 6.562], [2.956, 10.184, 9.966], [2.588, 5.4, 11.106], [4.068, 2.376, 11.916], [3.104, 3.962, 7.132], [9.456, 4.215, 16.569], [5.708, 10.22, 11.39], [0.866, 8.573, 10.466], [9.325, 5.568, 17.472], [2.191, 9.266, 11.085], [4.616, 0.883, 11.629], [7.392, 2.548, 10.094], [4.598, 0.019, 7.654], [3.506, 0.895, 5.353], [0.924, 6.164, 7.027], [7.426, 4.479, 6.409], [9.435, 8.549, 8.726], [8.182, 3.254, 16.684], [7.559, 7.231, 12.428], [1.912, 10.171, 6.957], [0.801, 6.593, 8.596], [9.848, 1.529, 6.36], [3.219, 6.093, 18.062], [8.424, 6.105, 11.667], [3.828, 8.836, 5.792], [7.799, 9.316, 14.004], [4.62, 3.964, 6.465], [3.251, 0.984, 14.401], [4.7, 6.108, 10.309], [10.427, 7.581, 9.598], [3.237, 8.404, 8.31], [4.79, 2.836, 13.32], [5.444, 9.542, 9.914], [0.475, 8.049, 14.526], [2.028, 1.03, 13.269], [7.57, 10.186, 7.609], [9.219, 5.202, 12.824], [2.565, 8.672, 6.836], [9.126, 6.555, 14.795], [9.697, 3.078, 6.767], [8.193, 1.383, 10.875], [3.173, 8.063, 11.546], [3.711, 6.551, 11.579], [2.15, 1.126, 6.236], [9.974, 0.565, 7.673], [9.91, 5.659, 6.643], [6.497, 2.114, 6.996], [3.747, 4.784, 10.098], [7.138, 0.727, 6.426], [6.708, 8.215, 13.41], [8.919, 4.444, 7.115], [8.658, 4.427, 8.733], [4.135, 9.626, 8.939], [7.364, 4.092, 9.634], [7.113, 0.466, 11.644], [4.601, 1.876, 14.604], [6.092, 4.233, 8.611], [1.84, 10.17, 12.402], [2.488, 2.455, 7.132], [8.942, 10.105, 8.491], [6.124, 3.7, 7.068], [1.508, 7.546, 6.353], [8.492, 1.073, 5.581], [7.433, 5.082, 10.903], [8.874, 0.301, 9.914], [9.514, 6.723, 10.645], [3.309, 4.565, 8.597], [6.03, 0.002, 5.48], [0.724, 1.404, 5.503], [4.335, 3.389, 10.712], [3.042, 1.861, 21.795], [4.792, 2.978, 22.077], [-0.455, 4.388, 21.595], [4.785, 4.349, 23.546], [1.199, 6.879, 16.312], [6.532, -0.516, 19.499], [6.507, 4.702, 19.405], [6.544, 0.395, 23.186], [6.542, 9.638, 21.604], [6.473, 1.087, 18.016], [1.29, 9.599, 23.558], [4.632, 2.016, 18.269], [6.539, 7.112, 21.787], [3.167, 8.578, 17.968], [1.407, 8.525, 19.955], [-0.354, 0.796, 17.911], [1.536, 7.324, 18.165], [3.049, -0.593, 19.496], [-0.528, 4.627, 19.443], [1.346, 1.953, 18.363], [3.03, 4.389, 21.595], [8.345, 1.749, 18.019], [8.295, 2.977, 22.08], [8.288, 4.352, 23.547], [1.301, 0.527, 19.802], [4.822, 3.238, 19.941], [8.297, 9.599, 23.556], [4.792, 9.6, 23.56], [4.789, 8.23, 22.087], [3.042, 4.7, 19.494], [3.039, 9.637, 21.603], [7.987, 0.258, 15.842], [-0.456, 1.862, 21.797], [3.035, 5.64, 23.18], [1.292, 2.979, 22.083], [-0.406, -0.673, 19.497], [-0.457, 9.64, 21.599], [-0.462, 7.114, 21.79], [4.796, 1.542, 23.606], [1.284, 6.792, 23.61], [8.282, 3.211, 19.55], [8.336, 5.822, 19.763], [4.822, 8.517, 19.966], [3.043, 0.392, 23.186], [6.554, 6.174, 17.993], [4.86, 5.809, 19.851], [0.035, 3.468, 17.594], [1.294, 1.542, 23.613], [4.79, 6.79, 23.608], [1.14, 5.754, 19.433], [-0.386, 8.25, 18.222], [6.537, 5.642, 23.176], [2.933, 3.304, 18.112], [6.534, 4.388, 21.591], [4.861, 7.268, 18.378], [8.29, 8.23, 22.083], [-0.456, 0.391, 23.187], [4.528, 2.786, 15.983], [5.645, 3.824, 17.674], [8.233, 7.328, 18.272], [6.546, 1.863, 21.792], [8.285, 6.792, 23.607], [8.245, 8.486, 19.954], [1.145, 3.23, 19.96], [1.288, 8.23, 22.083], [3.037, 7.113, 21.796], [5.899, 0.94, 14.9], [4.751, 0.544, 19.736], [1.288, 4.35, 23.557], [8.293, 1.542, 23.613], [6.58, 8.652, 17.991], [-0.462, 5.644, 23.18], [9.016, 8.582, 15.899], [9.418, 5.378, 14.147], [2.48, 2.214, 12.24], [5.968, 7.581, 14.68], [0.672, 1.432, 14.075], [7.255, 1.094, 14.928], [9.826, 4.308, 14.961], [7.936, 1.981, 14.205], [4.856, 5.253, 15.858], [8.242, 9.527, 15.271], [9.34, 2.028, 11.787], [1.578, 7.44, 15.146], [9.763, 7.72, 15.059], [2.813, 7.419, 14.686], [5.03, 4.066, 16.429], [9.582, 1.99, 13.525], [2.984, 0.818, 17.908], [4.453, 6.059, 12.888], [8.338, 0.448, 19.656], [4.437, 6.561, 14.602]]}, "run_times": ["melt and quench of 2 cells with the learned potential PET-MAD, 64 runs (164 atoms): 2,203 to 5,410 s each on 4 vCPUs (AMD EPYC, Intel Xeon).", "r²SCAN relaxation, 128 runs (164 atoms): 99 to 746 s each on 16 vCPUs (AMD EPYC, Intel Xeon).", "HSE06 single point, 4 runs (164 atoms): 382 to 985 s each on 16 vCPUs (AMD EPYC, Intel Xeon)."]}